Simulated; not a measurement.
{"formula": "LiYbW2O8", "space_group": "P2/c", "property": "lattice thermal conductivity", "of": {"temperature_K": 300}, "method": {"name": "the phonons' Boltzmann equation by relaxation times, with three-phonon and isotope scattering but none by spins, and wave-like tunnelling between branches, on forces from r²SCAN", "program": "The DFT code and phono3py 4.13, with our own scripts for the force constants", "known_error": "In our tests near 300 K, some in PBEsol, crystals that were too anharmonic for this method or had imaginary modes came out at 0.3 to 4 times the measured value."}, "notes": ["The crystal is taken as perfectly ordered, and any mixing of its elements on one kind of site, as in a solid solution, would usually lower the conductivity, and greatly if their masses differ widely.", "An element's sites are numbered in the order in which the structure lists them.", "Wavevectors q are in the reciprocal axes of the conventional cell.", "The values leave out spin–orbit coupling.", "The remaining notes are on the crystal's structure and ground state.", "r²SCAN binds trivalent Yb too weakly, by about 0.6 eV for each Yb atom beyond its usual error, and divalent YbCl₂ by 0.4, in our tests against measurement. It also puts Yb's filled 4f levels too high, which narrows the gap of a compound of divalent Yb or closes it.", "Beside the open 4f shell of trivalent Ce, Eu or Yb, the gap in r²SCAN usually opens at the 4f levels, and was 4 to 8 times too narrow in our tests on five oxides.", "With spin–orbit coupling a gap in r²SCAN is usually too narrow, so it needn't be nearer the real one than the gap without.", "r²SCAN can choose the wrong magnetic order, or give one to a crystal that really has none."], "caution": "Some of these results are doubtful; see the notes after them.", "values": {"conductivity_W_per_m_K": null}, "structure": {"cell": {"a": 4.964, "b": 5.864, "c": 10.837, "beta": 114.72}, "sites": [["Li", "2e", 0, 0.2309, 0.25], ["Yb", "2f", 0.5, 0.8161, 0.25], ["W", "4g", 0.2654, 0.32, 0.0159], ["O", "4g", 0.1552, 0.3935, 0.5976], ["O", "4g", 0.2266, 0.1261, 0.1336], ["O", "4g", 0.2822, 0.1356, 0.8877], ["O", "4g", 0.3466, 0.4071, 0.3881]], "relaxed_in": "r²SCAN", "starting_structure": "a calculated one from the Materials Project"}, "ground_state": {"method": "r²SCAN", "program": "dft", "energy_above_hull_meV_per_atom": 0, "magnetic_order": "antiferromagnetic", "kind_of_order_is_decided_in_this_method": false}, "notes_on_the_results": {"notes": ["The conductivity isn't settled, since the fitted force constants give imaginary phonons, among them one of 27i cm⁻¹ at q = (1/4, 0, 0) (in the Brillouin zone of P2/c), with 49% of its kinetic energy on Yb, 26% on O (12% on O3) and 24% on W, so the crystal may be unstable at 0 K in this method, though the error from the fit or the k-points can be as large in a soft mode.", "With the imaginary modes simply left out, phono3py gives 1.3 W/(m K) at 300 K, as a mean over directions, with principal values from 0.93 to 1.8. That is by relaxation times and tunnelling, and without four-phonon scattering. It may be far off, and counts as no value. In our test in DFT, five real crystals with modes of up to 110i cm⁻¹ came out at 0.3 to 1.9 times their measured conductivities.", "The forces are those of the antiferromagnetic state that was calculated, at 0 K. Its spins then have less symmetry than the crystal, so the fit averages the force constants over their domains, and misses the harmonic forces by 0.8%. Heat that the spins carry is left out, and so is their scattering of phonons. That scattering would lower the lattice's part, above all where the spins are disordered. In our test at 300 K, MnF₂, MnO and MnTe, and NiO and Fe₂O₃ with a U, came out at 0.7 to 1.4 times their measured conductivities, but Cr₂O₃ at 3.4 times.", "Its stability wasn't tested further by a spectrum from frozen waves.", "The remaining notes are on the crystal's structure and ground state.", "The magnetic order is undecided, since the states that were compared may fill their orbitals differently.", "In its magnetic order, a distortion strains the crystal by up to 0.6% and shifts atoms by up to 0.03 Å, which is averaged out in the structure that is given.", "The ground state's band edges weren't searched for again with spin–orbit coupling, so its gap with that may be too wide."]}, "run_times": {"this_property": ["Drawing of randomly displaced supercells: 4 s on 4 vCPUs (Intel Xeon).", "r²SCAN single point, 40 runs (spin-polarised): from 97 s (192 atoms, 4 k-points) to 21 min (240 atoms, 2×2×2 k-mesh) on 16 vCPUs, summing to 4.7 h.", "PBEsol+U single point, 3 runs (48 atoms, spin-polarised): from 27 s (16 k-points) to 5.9 min (84 k-points) on 16 vCPUs (AMD EPYC), summing to 7.7 min.", "PBEsol+U search for the lowest filling of the orbitals (48 atoms, 8 k-points, spin-polarised, light settings): 5.2 min on 16 vCPUs (AMD EPYC).", "PBEsol+U relaxation (48 atoms, 16 k-points, spin-polarised, 11 steps): 7.1 min on 16 vCPUs (AMD EPYC).", "PBEsol+U single point with band energies, 3 runs (48 atoms, 84 k-points, spin-polarised): from 2.4 min (bands at 30 k-points) to 4.9 min (bands at 82 k-points) on 16 vCPUs (AMD EPYC), summing to 9.7 min.", "PBEsol+U DFPT permittivity and Born charges with their ground state (48 atoms, 36 k-points, 96-point k-mesh for the field's response in a reduced basis, spin-polarised): 30 min on 32 vCPUs (Intel Xeon).", "phono3py, harmonic phonons, after a fit of force constants to given forces (24 atoms, 315 q-points): 3.3 min on 16 vCPUs (AMD EPYC).", "phono3py, phonon Boltzmann transport by relaxation times with three-phonon scattering, after a fit of force constants to given forces (24 atoms, 315 q-points): 5.5 min on 16 vCPUs (Intel Xeon).", "Together these used 101 vCPU-hours."]}}